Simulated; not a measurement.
{"material": "amorphous Ta₇₆Ti₁₄Ge₁₀ oxide", "family": "optical oxide films and glasses", "design": {"base": "Ta", "second": "Ge", "second_percent": 10, "third": "Ti", "third_percent": 14, "fourth": null, "fourth_percent": 0}, "nominal_atomic_percent": {"Ge": 2.96, "O": 70.41, "Ta": 22.49, "Ti": 4.14}, "method": "One cell of this glass, which learned potentials quenched from the melt and DFT then relaxed. One cell's values scatter about the glass's. Springs kept the hot anions from pairing. So fast a quench leaves more disorder than a real glass has, and the composition may really crystallise or unmix. VASP then calculated the cells in r²SCAN+rVV10 at one k-point, without spin. A cell counts as relaxed if no force is over 0.15 eV/Å. A learned potential proposes how the ions follow a strain or a field, and directions in which it slides are pinned. That can leave one cell's modulus a fifth too high. The moduli are Voigt's averages, an upper bound. Neighbours are counted within 1.32 times the cation's usual distance to its three nearest anions, and their means are over the cations. The mean bond length averages each kind of bond's median. The formation energy is from the elements' crystals and molecules, whose runs had their own cutoff and k-meshes, with no correction. The electrons' responses are plain r²SCAN's. The spectrum is of independent electrons on a finer mesh, with the empty bands raised by HSE06's shift. Tauc's line is fitted where α is 30,000 to 200,000 per cm, and no gap is given where it ends well below the cells' lowest transitions. The index is at 633 nm, from ε∞ in a finite field, with that spectrum's dispersion.", "check_against_measurements": {"summary": "Against measurements on dense films and bulk glasses of oxides and oxynitrides, this method's mean error, and its root-mean-square error in a change, were: density 1% low and 5% (45 cases); Young's modulus 18% low and 21% (29 cases); index 1% high and 3% (34 cases); dielectric constant κ 3% low and 37% (76 cases); Tauc gap 13% low and 23% (31 cases, and 1 with no value). Over amorphous materials of all sorts, they were 1% high and 2% for 50 bond lengths, and 1% high and 13% for 53 coordination numbers. No formation energy or thermal conductivity was compared.", "properties": {"density": {"bar": "met", "least_change_taken_as_resolved": "12%"}, "Young's modulus": {"bar": "missed, with an error in a change of 21% (23% among films), against a bar of 11% and 64% for predicting no change", "least_change_taken_as_resolved": "26%"}, "refractive index": {"bar": "missed, with an error in a change of 4.1% among films, against a bar of 3.5% and 19% for predicting no change", "least_change_taken_as_resolved": "7%"}, "dielectric constant κ": {"bar": "missed, with an error in a change of 37% (45% among films), against a bar of 15% and 90% for predicting no change", "least_change_taken_as_resolved": "57%"}, "Tauc gap": {"bar": "missed, with an error in a change of 23%, against a bar of 9% and 39% for predicting no change", "least_change_taken_as_resolved": "26%"}, "mean bond length": {"bar": "missed, with an error in a change of 2.7% among films, against a bar of 2% and 22% for predicting no change", "least_change_taken_as_resolved": "4%"}, "mean coordination number": {"bar": "missed, with an error in a change of 13% (15% among films), against a bar of 10% and 69% for predicting no change", "least_change_taken_as_resolved": "17%"}}}, "atoms_in_the_cell": {"Ge": 3, "O": 69, "Ta": 22, "Ti": 4}, "density_g_per_cm3": 7.217, "youngs_modulus_gpa": 125.799, "mean_coordination": 5.621, "mean_bond_length_angstrom": 1.958, "formation_energy_ev_per_atom": -2.96, "static_dielectric_constant": 20.011, "refractive_index": 2.16, "tauc_gap_ev": 4.473, "bulk_modulus_gpa": 88.065, "shear_modulus_gpa": 49.844, "electronic_dielectric_constant": 4.467, "hse06_gap_between_levels_at_gamma_ev": 4.532, "failures": [], "structure_from_the_learned_potential": {"cubic_cell_side_angstrom": 10.852, "positions_angstrom": {"Ge": [[4.782, 10.834, 2.009], [2.691, 0.443, 4.311], [1.224, 9.241, 0.117]], "O": [[9.887, 10.817, 2.625], [8.18, 3.562, 0.229], [4.687, 9.213, 1.351], [2.231, 9.032, 9.543], [7.412, 8.967, 8.876], [4.244, 3.672, 10.498], [8.015, 4.482, 6.351], [10.195, 1.97, 10.108], [3.844, 5.602, 8.667], [1.51, 4.057, 4.044], [2.797, 4.174, 6.514], [9.076, 6.66, 9.05], [9.283, 7.394, 3.459], [7.085, 8.847, 3.464], [3.58, 1.594, 5.267], [3.76, 8.572, 7.181], [1.688, 6.251, 9.577], [10.556, 10.664, 5.595], [5.749, 0.297, 3.422], [1.888, 6.453, 4.67], [9.179, 7.321, 6.645], [10.081, 9.229, 8.413], [0.004, 7.961, 10.826], [6.868, 6.209, 4.344], [6.381, 2.694, 9.305], [3.028, 1.024, 10.004], [5.315, 10.697, 8.702], [10.368, 5.379, 0.195], [5.746, 6.935, 1.972], [5.248, 0.984, 0.658], [8.741, 4.344, 8.867], [9.129, 9.859, 0.327], [0.713, 0.061, 0.208], [3.602, 8.166, 3.779], [1.733, 4.325, 1.176], [8.242, 9.525, 5.965], [2.442, 9.917, 5.303], [1.722, 3.329, 9.141], [6.264, 7.212, 6.97], [5.655, 4.463, 7.19], [5.718, 9.856, 6.096], [5.603, 3.717, 1.88], [2.086, 8.212, 1.285], [8.052, 5.294, 1.898], [7.988, 1.639, 1.922], [3.165, 0.055, 2.681], [0.155, 4.875, 7.614], [3.153, 2.647, 2.202], [4.873, 8.003, 9.295], [1.225, 1.309, 3.803], [6.539, 5.488, 9.96], [8.581, 1.981, 7.473], [10.55, 2.366, 1.858], [8.189, 0.835, 4.651], [0.99, 0.761, 7.993], [10.164, 5.453, 5.326], [4.248, 2.513, 8.117], [2.064, 6.898, 7.222], [9.927, 2.55, 4.968], [4.81, 4.172, 4.9], [3.715, 5.476, 2.975], [0.516, 8.184, 5.475], [0.578, 6.317, 2.499], [6.282, 2.02, 6.011], [7.558, 3.455, 3.953], [8.186, 7.323, 0.473], [3.316, 6.186, 0.715], [7.983, 0.948, 10.355], [4.135, 6.5, 5.576]], "Ta": [[8.39, 2.413, 9.291], [3.098, 7.555, 8.766], [5.804, 8.877, 7.848], [6.895, 10.232, 4.691], [4.84, 1.314, 9.658], [9.313, 5.559, 7.219], [8.946, 8.498, 9.92], [8.543, 5.466, 10.614], [7.403, 3.431, 2.107], [1.206, 1.489, 9.534], [4.628, 2.802, 6.25], [9.435, 0.821, 0.941], [7.542, 7.036, 2.832], [1.942, 4.856, 8.102], [3.791, 4.289, 1.417], [4.003, 7.586, 2.05], [2.663, 8.03, 5.559], [8.183, 2.66, 5.629], [5.351, 4.441, 9.089], [1.111, 6.293, 0.753], [1.304, 2.958, 2.604], [9.941, 9.095, 6.547]], "Ti": [[10.153, 0.833, 4.218], [3.048, 5.016, 4.698], [5.808, 5.85, 5.822], [10.792, 6.686, 4.298]]}}, "structure_relaxed_by_dft": {"cubic_cell_side_angstrom": 10.812, "positions_angstrom": {"Ge": [[4.765, 10.792, 1.988], [2.686, 0.44, 4.255], [1.226, 9.208, 0.176]], "O": [[9.866, 10.748, 2.614], [8.159, 3.52, 0.229], [4.703, 9.174, 1.317], [2.253, 8.986, 9.577], [7.39, 8.941, 8.862], [4.221, 3.609, 10.458], [7.943, 4.49, 6.314], [10.162, 1.946, 10.078], [3.809, 5.565, 8.652], [1.501, 4.067, 4.039], [2.804, 4.162, 6.477], [9.0, 6.645, 9.018], [9.276, 7.438, 3.427], [7.073, 8.847, 3.452], [3.554, 1.604, 5.212], [3.764, 8.532, 7.182], [1.647, 6.215, 9.54], [10.539, 10.644, 5.552], [5.676, 0.324, 3.438], [1.889, 6.456, 4.647], [9.158, 7.345, 6.623], [10.054, 9.234, 8.432], [10.812, 7.929, 0.002], [6.874, 6.21, 4.298], [6.369, 2.678, 9.256], [3.025, 0.999, 9.998], [5.302, 10.636, 8.674], [10.324, 5.341, 0.175], [5.758, 6.906, 1.934], [5.267, 1.002, 0.667], [8.688, 4.327, 8.824], [9.071, 9.819, 0.358], [0.711, 0.068, 0.237], [3.63, 8.154, 3.77], [1.726, 4.301, 1.145], [8.196, 9.571, 6.023], [2.454, 9.9, 5.29], [1.694, 3.296, 9.071], [6.288, 7.156, 6.944], [5.62, 4.423, 7.152], [5.655, 9.791, 6.059], [5.585, 3.735, 1.878], [2.069, 8.158, 1.343], [8.059, 5.259, 1.895], [7.925, 1.593, 1.945], [3.124, 0.025, 2.617], [0.123, 4.861, 7.564], [3.136, 2.641, 2.213], [4.893, 7.933, 9.268], [1.223, 1.316, 3.759], [6.498, 5.451, 9.954], [8.564, 1.953, 7.428], [10.459, 2.375, 1.884], [8.17, 0.849, 4.613], [1.005, 0.699, 7.959], [10.093, 5.456, 5.293], [4.231, 2.489, 8.086], [2.064, 6.859, 7.204], [9.901, 2.57, 4.943], [4.797, 4.152, 4.845], [3.691, 5.498, 2.942], [0.54, 8.178, 5.492], [0.554, 6.252, 2.498], [6.261, 1.967, 5.969], [7.507, 3.447, 3.95], [8.155, 7.295, 0.516], [3.32, 6.17, 0.671], [7.934, 0.932, 10.316], [4.146, 6.475, 5.565]], "Ta": [[8.374, 2.396, 9.251], [3.101, 7.511, 8.766], [5.793, 8.834, 7.813], [6.851, 10.225, 4.686], [4.839, 1.303, 9.628], [9.247, 5.566, 7.183], [8.918, 8.468, 9.893], [8.496, 5.435, 10.589], [7.38, 3.409, 2.108], [1.216, 1.457, 9.494], [4.611, 2.787, 6.213], [9.378, 0.816, 0.944], [7.544, 7.048, 2.769], [1.914, 4.848, 8.055], [3.781, 4.269, 1.406], [4.001, 7.546, 2.038], [2.676, 8.015, 5.544], [8.154, 2.648, 5.61], [5.318, 4.407, 9.051], [1.104, 6.253, 0.749], [1.275, 2.971, 2.601], [9.914, 9.114, 6.555]], "Ti": [[10.115, 0.845, 4.178], [3.049, 5.014, 4.682], [5.838, 5.815, 5.781], [10.75, 6.698, 4.285]]}}, "run_times": ["melt and quench on the learned potential PET-MAD-S 1.6 (with VASP's single points, to correct its pressure), 6 runs (98 atoms): 8,061 to 12,306 s each on 4 vCPUs (AMD EPYC).", "r²SCAN+rVV10 relaxation in VASP, 6 runs (98 atoms): 670 to 5,166 s each on 16 vCPUs (AMD EPYC, Intel Xeon).", "r²SCAN response to a field in VASP, 4 runs (98 atoms): 1,367 to 2,486 s each on 16 vCPUs (AMD EPYC, Intel Xeon).", "r²SCAN+rVV10 force constants in VASP, 4 runs (98 atoms): 969 to 2,030 s each on 16 vCPUs (AMD EPYC, Intel Xeon).", "r²SCAN+rVV10 elastic constants in VASP, 6 runs (98 atoms): 2,000 to 2,940 s each on 16 vCPUs (AMD EPYC, Intel Xeon).", "HSE06 levels in VASP, 4 runs (98 atoms): 221 to 296 s each on 16 vCPUs (AMD EPYC, Intel Xeon).", "r²SCAN optical spectrum in VASP, 4 runs (98 atoms): 527 to 928 s each on 16 vCPUs (AMD EPYC, Intel Xeon)."]}